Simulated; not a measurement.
{"formula": "CsAgBr2", "space_group": "Cmcm", "property": "refractive index and optical absorption", "method": {"name": "r²SCAN+rVV10 by independent particles, moved to HSE06's gap, without excitons, local fields, phonons or spin–orbit coupling", "program": "dft", "known_error": "In our tests on 54 crystals with direct gaps over 1.2 eV, it missed the refractive index measured below the gap by 3% on average, while Abbe numbers were about a quarter too high, and absorption near the edge was often only half the measured."}, "notes": ["The onsets share the error of HSE06's gap. In our tests on 80 compounds of Cu or Ag, HSE06 missed the measured gap by 0.35 eV on average, and was usually too narrow.", "The remaining notes are on the crystal's structure and ground state.", "r²SCAN+rVV10 puts Cu's and Ag's filled d levels too high, so such a compound's gap is typically 1 to 2 eV too narrow, and can close."], "structure": {"cell": {"a": 4.55, "b": 19.897, "c": 5.836}, "sites": [["Cs", "4c", 0, 0.0842, 0.25], ["Ag", "4c", 0, 0.2999, 0.25], ["Br", "4c", 0, 0.4324, 0.25], ["Br", "4c", 0, 0.7239, 0.25]], "relaxed_in": "r²SCAN+rVV10", "starting_structure": "a measured one from the Crystallography Open Database"}, "values": {"refractive_index_at_long_wavelengths": 1.87, "electronic_permittivity": 3.49, "refractive_index_at_589_nm": 1.91, "refractive_index_at_589_nm_by_polarisation": {"along a": 1.9, "along b": 1.92, "along c": 1.92}, "birefringence_at_long_wavelengths": 0.017, "birefringence_at_589_nm": 0.019, "abbe_number": 26, "onset_of_direct_absorption_at_1_per_μm_eV": 3.87, "onset_above_band_gap_eV": 0.56, "onset_of_direct_absorption_at_10_per_μm_eV": 4.75, "direct_absorption_at_589_nm_per_μm": 0, "efficiency_of_an_ideal_solar_cell_0.5_μm_thick_by_direct_absorption_percent": 0.1}, "ground_state": {"method": "r²SCAN+rVV10", "program": "dft", "energy_above_hull_meV_per_atom": 0, "magnetic_order": "none"}, "notes_on_the_results": {"notes": ["Every transition is moved up by 0.82 eV, which makes the least direct gap 3.79 eV, as in HSE06. The band gap in HSE06 is 3.32 eV, and without phonons nothing is absorbed between the two.", "The transition across r²SCAN+rVV10's least direct gap, at Γ, is allowed: its Kane energy 2|p|²/m is 1.57 eV, as a mean over polarisations (4.7 along a, 0.00 along b and 0.00 along c). Another strong transition lies only 0.11 eV higher, and isn't counted.", "Some polarisation reaches 1 per μm at 3.80 eV, and at 4.35 eV all of them do, a spread of 0.55 eV. By axis, it is first reached at 3.80 eV along a, 3.91 eV along b and 4.35 eV along c.", "Up to 11 eV, the mean ε₂, smoothed, has a peak of 5.2 at 8.6 eV."]}, "run_times": {"this_property": ["HSE06 single point with band energies (8 atoms, 36 k-points, bands at 3 k-points): 14 s on 16 vCPUs (AMD EPYC).", "r²SCAN+rVV10 single point with independent-particle optics, 2 runs (8 atoms, 72 k-points): 18 s (1 k-point for the optics, 20 empty bands) and 1.7 min (46 empty bands) on 4 vCPUs (AMD EPYC).", "Together these used 12 vCPU-minutes."]}}